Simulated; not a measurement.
{"material": "amorphous Al₄₇Hf₂₀Zr₁₉Si₁₄ oxide", "nominal_atomic_percent": {"Al": 17.0, "Hf": 7.23, "O": 63.83, "Si": 5.06, "Zr": 6.87}, "how_its_cells_were_made": "The learned potential PET-MAD-S 1.6 cooled 6 melts of about 100 atoms (starting temperature 3100 to 3500 K) at 67 to 77 K/ps, with its pressure corrected to DFT's, to 45% of their starting temperature, and then to 300 K in a few ps. VASP, in r²SCAN+rVV10 without spin, then relaxed each glass's atoms and volume at 0 K. Springs kept the hot anions from pairing. So fast a quench leaves more disorder than a real glass has, and the composition may really crystallise or unmix.", "cell": "Number 5 of 6. One cell's values scatter about the glass's.", "atoms_in_the_cell": {"Al": 16, "Hf": 7, "O": 62, "Si": 5, "Zr": 7}, "structure": {"method": "A learned potential's quench, last relaxed in r²SCAN+rVV10 by our DFT code.", "cubic_cell_side_angstrom": 10.539, "positions_angstrom": {"Al": [[2.31, 2.4, 2.11], [8.77, 5.44, 5.05], [1.14, 8.39, 2.65], [9.91, 6.47, 2.07], [4.1, 8.2, 5.15], [4.32, 7.51, 2.76], [2.84, 8.97, 0.15], [7.61, 0.96, 1.47], [6.12, 2.27, 9.59], [10.53, 10.08, 4.42], [0.74, 3.9, 0.45], [5.33, 5.69, 5.34], [9.38, 7.11, 7.95], [0.67, 3.51, 5.06], [8.87, 8.59, 0.43], [6.66, 4.74, 7.48]], "Hf": [[6.31, 9.24, 8.25], [0.68, 9.51, 8.67], [0.28, 0.51, 1.05], [6.05, 1.46, 6.84], [1.11, 6.98, 5.82], [3.63, 2.56, 4.98], [8.63, 5.16, 10.08]], "O": [[1.99, 3.23, 6.26], [1.86, 3.1, 3.73], [10.11, 8.22, 1.73], [2.54, 8.34, 9.07], [3.11, 0.53, 5.16], [10.18, 2.55, 7.39], [2.54, 0.8, 1.37], [6.87, 10.1, 6.37], [4.6, 10.25, 7.2], [4.43, 9.75, 0.3], [8.03, 1.84, 6.08], [7.02, 2.22, 0.48], [2.46, 4.03, 1.3], [9.42, 3.77, 4.81], [5.07, 7.31, 6.26], [0.59, 2.42, 1.44], [3.98, 2.05, 2.92], [0.32, 8.09, 7.3], [6.71, 3.07, 8.08], [5.7, 6.67, 3.85], [2.35, 5.86, 7.04], [7.12, 9.06, 10.27], [4.04, 5.9, 1.99], [1.14, 6.56, 2.53], [4.54, 9.13, 3.75], [6.29, 0.67, 8.8], [3.46, 5.53, 9.38], [0.69, 10.27, 2.85], [10.53, 1.2, 5.18], [10.12, 5.0, 1.14], [8.24, 1.49, 2.99], [6.18, 10.43, 1.82], [5.69, 7.83, 1.59], [0.87, 8.5, 4.46], [5.23, 7.84, 9.01], [4.24, 2.44, 6.98], [0.14, 0.98, 9.47], [2.86, 8.54, 1.91], [8.33, 6.81, 0.89], [9.4, 10.48, 7.2], [3.14, 7.02, 4.22], [8.96, 9.41, 4.86], [6.36, 5.1, 0.44], [10.07, 5.97, 9.12], [1.46, 3.36, 9.27], [4.51, 3.04, 9.72], [8.02, 8.24, 7.32], [4.08, 4.55, 4.64], [8.71, 6.18, 3.42], [9.56, 8.53, 9.37], [9.67, 6.31, 6.26], [6.83, 4.19, 3.01], [1.01, 5.25, 4.75], [8.9, 10.41, 0.94], [7.07, 5.0, 5.71], [9.61, 3.33, 9.89], [1.21, 9.57, 0.11], [4.92, 5.07, 7.23], [7.68, 5.77, 8.4], [1.87, 0.2, 7.54], [5.73, 2.11, 4.93], [2.86, 8.63, 6.34]], "Si": [[0.08, 2.5, 8.93], [3.07, 10.29, 6.61], [9.54, 1.41, 6.44], [5.89, 9.18, 0.76], [8.36, 9.48, 6.31]], "Zr": [[4.1, 0.11, 2.46], [6.86, 6.01, 2.3], [7.57, 2.81, 4.18], [2.49, 5.23, 3.27], [3.74, 7.07, 7.96], [3.12, 3.95, 7.85], [4.4, 4.7, 0.33]]}}, "density": {"method": "The volume that VASP's r²SCAN+rVV10 gave after the learned potential's quench.", "known_error": "It was 4% from the measured density (root mean square) in 45 oxide glasses and dense films.", "g_per_cm3": 4.9}, "thermal_conductivity": {"method": "Calculated by the harmonic theory of Allen and Feldman, in r²SCAN+rVV10 without spin, by our plane-wave PAW DFT code. That relaxed the cell's atoms again at its volume, to 0.003 eV/Å, and found its force constants by perturbation theory, at 500 eV and Γ. They were interpolated to 4×4×4 wavevectors, with the long-ranged forces of the Born charges. A mode's diffusivity sums its couplings to the others by the heat flux, and we gave that sum's delta function a Gaussian's standard deviation of 1.4 meV, which is four spacings of the lower half of the modes. The modes have Bose–Einstein statistics, and the structure is frozen at every temperature. Anharmonicity, the long free paths of sound waves, any electrons' heat and a film's interfaces are left out.", "known_error": "It usually reads low, and it failed its check on films. For about 55 bulk oxide glasses at room temperature, it gave a median 0.8 of the measured value, and 0.65 to 1.1 for eight in ten. About a quarter of those were measured as diffusivities, which we multiplied by our own heat capacities. For 19 oxide and nitride films the median was 0.8 too, but that range was 0.5 to 1.6, and it predicted the changes between one laboratory's films no better than assuming none. In–Zn and In–Ga–Zn oxides read 0.45 to 0.75, and no oxide of Hf or Zr could be checked. Other temperatures are nearly unchecked, and the cold values can be much lower still, as Si₃N₄'s was at 100 K.", "at_300_k_w_per_m_k": 0.875, "along_x_y_and_z_at_300_k_w_per_m_k": [0.817, 0.905, 0.902], "by_temperature_w_per_m_k": {"100 K": 0.378, "150 K": 0.556, "200 K": 0.695, "250 K": 0.798, "300 K": 0.875, "400 K": 0.975, "500 K": 1.03, "600 K": 1.07}}, "dielectric_response": {"method": "Perturbation theory in r²SCAN+rVV10 by our DFT code, on a shifted 2×2×2 mesh, with the ions' part from the harmonic modes at Γ. One soft mode can dominate that part in a cell.", "known_error": "These weren't themselves checked against measurements. In 356 oxide cells both constants were a median 2% above those of a method in VASP, whose static constant erred by about 25% against measured oxides. That one was 1.6 to 1.8 times too high for five of nine films with much La or Zr, and only 0.4 to 0.6 of the four highest measured constants, those of Nb₂O₅, SrTa₂O₆, LaLuO₃ and a bismuth borate.", "electronic_dielectric_constant": 3.39, "static_dielectric_constant": 12.3, "mean_born_charges_e": {"Al": 2.91, "Hf": 4.72, "O": -2.09, "Si": 3.32, "Zr": 4.74}}, "run_times": ["r²SCAN+rVV10 relaxation, perturbation theory with a field and Allen–Feldman sums in our DFT code (97 atoms): 495 s on 16 vCPUs (AMD EPYC)."]}